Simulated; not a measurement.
{"material": "amorphous Si₀.₉B₀.₁O₀.₄₃N₁.₀₁ on 4H-SiC", "family": "amorphous insulators on GaN and silicon carbide", "design": {"channel": "4H-SiC", "host": "Si", "guest": "B", "share": 0.1, "nitrogen": 0.7}, "what": "band alignment of amorphous Si₀.₉B₀.₁O₀.₄₃N₁.₀₁ on 4H-SiC(0001)", "method": "The line-up is the mean of 10 stacks in r²SCAN, and the insulator's edges are the median of 5 vibrating cells in dielectric-dependent PBE0. All were quenched with the learned potential PET-MAD. The channel's edges are HSE06's, with spin–orbit coupling. The code is our DFT code, but for the channel's lattice and spin–orbit shift and the permittivity, which are VASP's. The interfaces are abrupt, with no interlayer. A stack has a gap if r²SCAN gives it over 0.3 eV at its one k-point. The others are averaged in, and the barriers are unsound if they are the majority. The optical permittivity is from r²SCAN in VASP.", "check_against_measurements": {"summary": "Barriers for holes were compared with 18 photoemission values from three groups, mostly of simple oxides on GaN. A change of insulator within one group's values was 0.63 eV off, against 1.03 eV for predicting no change, but among the metal oxides alone it was hardly better than predicting no change. Barriers for electrons failed the same check (1.6 eV off, no better than no change), and oxynitrides, the interface's own dipole and the other properties are unchecked.", "properties": {"barrier for holes": {"bar": "missed, with an error in a change of 0.63 eV, where 0.5 was allowed and predicting no change gives 1.03", "least_change_taken_as_resolved": "0.65 eV"}}, "failed": {"barrier for electrons": "an error in a change of 1.63 eV, against a bar of 0.50 and 1.60 for predicting no change"}}, "known_limit": "Against 12 measured cases on GaN and SiC, ten of this method's conduction edges were within about 0.8 eV, as often high as low. MgO's was about 3 eV too low, and that of an oxide of Al and Ti 1.5 eV too high. So a change in the barrier for electrons between insulators was no better than predicting none.", "caveats": ["By our own rule, a cell is partly crystallised if its cations' strongest Bragg peak is over half a perfect crystal's. Glassy ones have 0.15 to 0.4 of it, and some lie between.", "The hybrid's gaps of these glasses can miss those of real films by about 2 eV either way. Silica's is 9.9 eV against a measured 8.9 (Afanas'ev and Stesmans, 2000), and MgO's barriers on GaN are 2.3 eV for holes and 0.1 for electrons, against a measured 1.2 and 2.8 (Supardan and colleagues, 2019)."], "percent_of_stacks_with_a_gap": 80.0, "channel_gap_ev": 3.137, "values": {"electron_barrier_ev": 2.135, "hole_barrier_ev": 0.562, "insulator_gap_ev": 5.834, "density_g_cm3": 2.584, "optical_permittivity": 3.271}, "standard_errors_of_sampling": {"electron_barrier_ev": 0.14, "hole_barrier_ev": 0.196, "insulator_gap_ev": 0.223, "density_g_cm3": 0.017, "optical_permittivity": 0.036}, "partly_crystallised_but_counted_with_the_rest": {"stacks": "0 of 10", "cells_of_the_glass": "0 of 5"}, "definitions": "The barrier for holes is the channel's valence edge less the insulator's, and that for electrons is the insulator's conduction edge less the channel's. By our own rule, the glass's valence edge passes over one filled level for every 20 anions, which in oxides usually puts it 0.2 to 0.7 eV under the highest, and with nitrogen can put it further. Its conduction edge passes over up to as many empty levels that are spread over fewer than ten atoms.", "run_times": ["r²SCAN and HSE06 on the channel's crystal in our DFT code (8 atoms): 8 s on 16 vCPUs (Intel Xeon).", "melt, quench and vibrations of the glass with PET-MAD, 6 runs (127 atoms): 2,430 to 2,977 s each on 4 vCPUs (AMD EPYC).", "r²SCAN relaxation of the glass in our DFT code, 5 runs (127 atoms): 113 to 867 s each on 16 vCPUs (AMD EPYC, Intel Xeon).", "levels of the glass in our DFT code, once with HSE06 and twice with dielectric-dependent PBE0, 5 runs (127 atoms): 139 to 190 s each on 16 vCPUs (AMD EPYC).", "r²SCAN relaxation of the glass in our DFT code, with no result: 272 s on 16 vCPUs (AMD EPYC).", "melt and quench of the insulator on the channel with PET-MAD, 10 runs (299 atoms): 1,435 to 1,891 s each on 16 vCPUs (AMD EPYC, Intel Xeon).", "r²SCAN relaxation of the stack in our DFT code, 10 runs (395 atoms): 134 to 508 s each on 16 vCPUs (AMD EPYC, Intel Xeon)."]}